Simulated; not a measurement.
{"formula": "CsKSnTeSe2", "space_group": "P-1", "property": "electric field gradients and quadrupole couplings", "method": {"name": "r²SCAN+rVV10", "program": "dft", "known_error": "In our tests on 74 crystals, 83 quadrupole couplings of various elements lay typically 10% from the measured ones, and within 25% four times in five, though small ones can be far off."}, "notes": ["The gradients are for atoms at rest. Vzz is the tensor's principal value of largest size. A coupling is the size of eQVzz/h, for the isotope's tabulated quadrupole moment Q (Stone, IAEA, INDC(NDS)-0833, 2021). A site's number counts its element's sites in the structure's order.", "Spin–orbit coupling is left out, which can move the gradients at and beside Sn and Te. In our tests it moved some heavy elements' by next to nothing, and Bi's in Bi₂Se₃ by over half.", "The remaining notes are on the crystal's structure and ground state.", "The gap in r²SCAN+rVV10 is typically 20 to 30% too narrow, by our tests."], "caution": "Some of these results are doubtful; see the notes after them.", "structure": {"cell": {"a": 7.477, "b": 7.945, "c": 8.833, "alpha": 75.86, "beta": 74.23, "gamma": 66.93}, "sites": [["Cs", "2i", 0.1483, 0.4889, 0.1927], ["K", "2i", 0.4396, 0.7856, 0.3912], ["Sn", "2i", 0.1502, 0.9261, 0.7943], ["Te", "2i", 0.2411, 0.0287, 0.045], ["Se", "2i", 0.1598, 0.1618, 0.5526], ["Se", "2i", 0.3397, 0.5963, 0.7663]], "relaxed_in": "r²SCAN+rVV10", "starting_structure": "a calculated one from the Open Quantum Materials Database"}, "values": {"sites": {"Cs": {"Vzz_1e21_V_per_m2": -5.41, "asymmetry": 0.39, "isotope": "133Cs", "quadrupole_coupling_size_MHz": 0.448, "highest_NQR_line_MHz": 0.095}, "K": {"Vzz_1e21_V_per_m2": 0.66, "asymmetry": 0.5, "Vzz_axis": "at 77° to its shortest bond (to Se)", "isotope": "39K", "quadrupole_coupling_size_MHz": 0.968, "highest_NQR_line_MHz": 0.504}, "Sn": {"Vzz_1e21_V_per_m2": 12.9, "asymmetry": 0.82}, "Te": {"Vzz_1e21_V_per_m2": -48.6, "asymmetry": 0.51}, "Se1": {"Vzz_1e21_V_per_m2": 38.4, "asymmetry": 0.08}, "Se2": {"Vzz_1e21_V_per_m2": 37.4, "asymmetry": 0.09}}}, "ground_state": {"method": "r²SCAN+rVV10", "program": "dft", "energy_above_hull_meV_per_atom": 20, "magnetic_order": "none"}, "notes_on_the_results": {"notes": ["Where the asymmetry is near 1, Vzz's sign and axis say little."]}, "run_times": {"this_property": ["r²SCAN+rVV10 single point with electric field gradients (12 atoms, 100 k-points): 21 s on 16 vCPUs (Intel Xeon)."]}}